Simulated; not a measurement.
{"formula": "MnSnF4", "space_group": "C2", "property": "Mössbauer parameters", "of": {"nucleus": "119Sn"}, "method": {"name": "r²SCAN+rVV10", "program": "dft", "known_error": "In our tests its isomer shifts missed 27 measured ones by 0.12 mm/s on average, and its splittings were typically a quarter off, and too large for tin(II)."}, "notes": ["The parameters are for atoms at rest. Velocities are for the γ ray of 23.87 keV. They are calculated without the U, on the structure and in the magnetic order that r²SCAN+U+rVV10 gave. The splitting has the sign of eQVzz, for the excited level's tabulated quadrupole moment Q of −132 mb (Stone, IAEA, INDC(NDS)-0833, 2021).", "The hyperfine field rests on the calculated magnetic order, leaves out its orbital and dipolar parts, and isn't given as a value. At Sb in Pd₂MnSb it was 15% too large (Phys. Rev. C 13, OSTI 7362589).", "The isomer shift is against CaSnO₃ or SnO₂, from the density at the nucleus by a straight line that is fitted to the measured shifts of 27 sites. How well it ranks similar crystals hasn't been tested.", "Spin–orbit coupling is left out, which can move the gradients at and beside Sn. In our tests it moved some heavy elements' by next to nothing, and Bi's in Bi₂Se₃ by over half.", "The gradients are those of the magnetic state, whose order, uneven filling of the orbitals or slight distortion can give a site a gradient or an asymmetry that the structure's symmetry forbids.", "The remaining notes are on the crystal's structure and ground state.", "In our tests on five chlorides and bromides, the gap in r²SCAN with a U was up to 1.5 eV too narrow. We have tested no fluoride, whose gap may be several eV too narrow.", "r²SCAN+U+rVV10 can choose the wrong magnetic order, or give one to a crystal that really has none."], "caution": "The crystal's structure or ground state is in some doubt; see the notes after the results.", "values": {"sites": {"Sn": {"isomer_shift_mm_per_s": 3.62, "quadrupole_splitting_mm_per_s": 1.72, "Vzz_1e21_V_per_m2": -20.2, "asymmetry": 0.43, "Vzz_axis": "at 39° to its shortest bond (to F)", "contact_hyperfine_field_T": null}}}, "structure": {"cell": {"a": 13.244, "b": 5.507, "c": 5.222, "beta": 108.71}, "sites": [["Mn", "2a", 0, 0, 0], ["Mn", "2b", 0, 0.4553, 0.5], ["Sn", "4c", 0.2067, 0.5667, 0.2239], ["F", "4c", 0.0597, 0.7198, 0.296], ["F", "4c", 0.0808, 0.2432, 0.2954], ["F", "4c", 0.1328, 0.3985, 0.851], ["F", "4c", 0.1539, 0.8794, 0.9701]], "relaxed_in": "r²SCAN+U+rVV10 (U = 1.7 eV on Mn)", "starting_structure": "a calculated one from the Alexandria database"}, "ground_state": {"method": "r²SCAN+U+rVV10", "program": "dft", "energy_above_hull_meV_per_atom": 37, "magnetic_order": "ferrimagnetic"}, "notes_on_the_results": {"notes": ["At Sn the calculation gives a contact hyperfine field of size 2.1 T.", "By Löwdin's projections, Sn's valence shell holds 1.78 s and 1.11 p electrons, of which the p orbital along the axis of Vzz holds 0.49 electrons, and the two across it 0.31 each on average. These counts move charge from anions to cations, so they compare only between sites with like neighbours, and to about 0.03 electron. In our tests an imbalance of under 0.2 electron followed the gradient poorly. In a few test crystals an s electron was worth about +3.6 mm/s of shift, and a p electron −0.4.", "The remaining notes are on the crystal's structure and ground state.", "Another structure of this formula, one from Alexandria in space group P-1, lies 23 meV per atom below the crystal.", "Its opposed Mn moments are equal, as in an antiferromagnet, and it counts as ferrimagnetic only because no symmetry relates their sites."]}, "run_times": {"this_property": ["r²SCAN+rVV10 single point (12 atoms, 48 k-points, spin-polarised): 21 s on 4 vCPUs (AMD EPYC).", "r²SCAN+rVV10 single point (12 atoms, 243 k-points, spin-polarised): 17 s on 16 vCPUs (AMD EPYC).", "r²SCAN+rVV10 single point with electric field gradients (12 atoms, 243 k-points, spin-polarised): 42 s on 16 vCPUs (AMD EPYC).", "r²SCAN+rVV10 single point (12 atoms, 243 k-points, spin-polarised): 37 s on 16 vCPUs (AMD EPYC).", "Together these used 27 vCPU-minutes."]}}